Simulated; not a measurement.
{"formula": "TaVGeC", "space_group": "P6_3mc", "property": "optical response and colour of a metal", "method": {"name": "r²SCAN", "program": "dft", "known_error": "In our tests on 21 metals, its reflectance near 633 nm missed the measured one by 4 percentage points in the median, but by 19 to 28 in copper, TiN and AuAl₂, and in an earlier test by 38 in VN."}, "notes": ["The spectrum is that of independent particles, without local fields or spin–orbit coupling. The free electrons' damping isn't calculated, but taken as 0.1 eV. The transitions between bands are smeared by 0.1 eV, and their lifetimes, which would smooth peaks and dips, are left out.", "A reflectance is a flat surface's at normal incidence, and the colour is that of its mirror reflection in daylight. They and ε are means over polarisations. The film is free-standing and has that mean ε, and the sunlight is AM1.5G. The sphere is far smaller than the wavelength, and a value for a range is a mean over photon energy. The dip is the lowest clear local minimum from 390 to 750 nm, and its place is only rough.", "The lowest plasmon is taken as the first energy at which ε₁ rises through zero with an ε₂ under 2, or under 5 if that zero is sharp. The strongest peak of energy loss can lie far higher. Over 8 eV ε₁ often grazes zero, so the plasmon can be many eV wide, and another zero could have counted. Its energy hasn't been tested against measurement."], "structure": {"cell": {"a": 3.138, "c": 12.184}, "sites": [["Ta", "2b", "1/3", "2/3", 0], ["V", "2b", "1/3", "2/3", 0.3186], ["Ge", "2b", "1/3", "2/3", 0.6676], ["C", "2a", 0, 0, 0.4009]], "relaxed_in": "r²SCAN", "starting_structure": "a calculated one from the Open Quantum Materials Database"}, "values": {"unscreened_plasma_energy_of_free_electrons_eV": 4.11, "polarisation_of_plasmon_and_onset": "none, as they are those of the mean ε", "lowest_plasmon_eV": 21.74, "interband_onset_eV": null, "reflectance_percent": {"450 nm": 52, "550 nm": 49, "633 nm": 46, "650 nm": 47}, "permittivity_at_633_nm": {"ε1": 1.0, "ε2": 15}, "dip_in_reflectance": {"wavelength_nm": 620, "reflectance_percent": 46}, "interband_ε2": {"0.5 eV": 38, "0.75 eV": 47, "1 eV": 49, "1.25 eV": 49, "1.5 eV": 26, "2 eV": 14, "3 eV": 16, "5 eV": 14}, "colour_CIELAB": {"L*": 75, "a*": -2, "b*": -2, "C*": 3}, "sunlight_absorbed_by_an_opaque_piece_percent": 42, "daylight_through_a_10_nm_film_percent": 26, "width_of_hyperbolic_range_eV": 0.0, "absorption_of_a_small_sphere_in_water_um2_per_um3": {"400 to 700 nm": 13, "700 to 1350 nm": 4.9}, "mean_interband_ε2_from_800_to_2500_nm": 43}, "ground_state": {"method": "r²SCAN", "program": "dft", "energy_above_hull_meV_per_atom": 22, "magnetic_order": "none"}, "notes_on_the_results": {"notes": ["The mean ε₁ first rises through zero at 0.57 eV, but with an ε₂ of 48 that is too damped to count as a plasmon. The lowest zero that is sharp, or has little loss, is the plasmon at 21.74 eV.", "Up to 8 eV, the mean ε₂ of the transitions between bands has local peaks of 55 at 1.1 eV, 19 at 2.5 eV and 14 at 4.6 eV. It is already over 1 at 0.3 eV, the lowest energy that is looked at, so no onset is given. A clear window, in which it stays under 1 just above the plasmon, is looked for only where the plasmon lies under 5 eV.", "At 633 nm, by axis, ε is 5.6 + 11i across c and −8.2 + 23i along c. Depending on the polarisation, it reflects 38% across c and 63% along c, a contrast of 26 points by the unrounded values.", "Between 0.5 and 5 eV, a small sphere of it in water absorbs with its most prominent peak at 1.80 eV, where its cross-section for each volume is 13 μm² per μm³ and ε is −0.12 + 11i for the polarisation that absorbs most. By 5 eV that cross-section has risen further, to 36. The sphere's plasmon needs ε₁ near −3.5 and a small ε₂.", "From 4.87 eV to 6.28 eV, ε₁ is negative for one polarisation and positive for another, and that is the widest of several such stretches. But to count as hyperbolic it has to be larger in size than ε₂ in both, and no such range is 0.05 eV wide. Within that stretch it comes nearest at 6.03 eV, where ε is −2.2 + 10i across c and 2.7 + 13i along c."]}, "run_times": {"this_property": ["r²SCAN single point with independent-particle optics (8 atoms, 784 k-points, 100 bands, k·p interpolation between the k-points): 87 s on 4 vCPUs (AMD EPYC)."]}}